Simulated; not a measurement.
{"formula": "BiMnO3", "space_group": "C2/c", "property": "orbital make-up of the electronic states", "method": {"name": "r²SCAN+U (U = 1.7 eV on Mn), with Löwdin's projections of the states", "program": "our DFT code", "known_error": "In our tests on eleven compounds of Cr to Ni, VASP's U, which acts on other orbitals than our DFT code's, gave the d states 1 to 9 points more of the valence edge, in one made the lowest empty state another band's, and moved the d states' centre up by up to 0.4 eV and the anion's p down by up to 0.6 in the five where those were compared, while another choice of orbitals often changes a share by 10 to 60% of itself."}, "notes": ["Our DFT code projects the states on free atoms' orbitals, made orthogonal by Löwdin's method, and our own script averages over energy, so counts and shares are approximate.", "A shell's centre is the mean energy of the middle 80% of its filled states, over all its element's atoms, and its marks are the means around their 10% and 90% points. Its count includes its share of the bonds, so a formally empty shell has one too.", "What a shell has below the lowest energy that is counted, as in the 2s bands of N, O and F, is left out, so its count can be short.", "Energies are from the valence-band top, and states are counted down to −12 eV, or −17 for Bi 6s. A shell may have gaps between its marks, so its centre is a mean and needn't be a level. Weight in a distant band can pull a mark far out, and the centre too.", "The U lowers the filled states of the shell that it acts on and raises the empty ones, so these figures depend on its size.", "The shares of the highest filled and the lowest empty state are means over any states that are degenerate with them. Those within 0.3 eV can differ, since a flatter band nearby can outweigh that state.", "The rest of the states lies in shells that aren't named, such as most elements' outer s, or in no orbital, as between the atoms. Most metals' empty p shells aren't projected on, so their neighbours' counts and shares take in part of that weight.", "These states are calculated without spin–orbit coupling, which would split Bi 6p.", "The remaining notes are on the crystal's structure and ground state.", "In our tests on oxides, the gap in r²SCAN with a U missed measured ones by 0.5 eV on average, and was about as often too wide as too narrow.", "r²SCAN+U can choose the wrong magnetic order, or give one to a crystal that really has none."], "caution": "The crystal's structure or ground state is in some doubt; see the notes after the results.", "values": {"filled_shells": {"Bi 6s": {"electrons_per_atom": 1.8, "centre_eV": -9.45, "lower_mark_eV": -11.0, "upper_mark_eV": -2.3}, "Bi 6p": {"electrons_per_atom": 1.3, "centre_eV": -4.67, "lower_mark_eV": -6.5, "upper_mark_eV": -2.3}, "Mn 3d": {"electrons_per_atom": 4.9, "centre_eV": -4.22, "lower_mark_eV": -6.4, "upper_mark_eV": -1.6}, "O 2p": {"electrons_per_atom": 5.0, "centre_eV": -3.86, "lower_mark_eV": -6.4, "upper_mark_eV": -1.7}}, "shares_within_0.3_eV_of_the_valence_band_top_percent": {"O 2p": 52, "Mn 3d": 42, "Bi 6p": 1, "the rest": 5}, "shares_within_0.3_eV_of_the_conduction_band_bottom_percent": {"Mn 3d": 53, "O 2p": 35, "Bi 6p": 3, "the rest": 8}, "shares_of_the_highest_filled_state_percent": {"O 2p": 54, "Mn 3d": 41, "Bi 6p": 1, "the rest": 5}, "shares_of_the_lowest_empty_state_percent": {"Mn 3d": 56, "O 2p": 33, "Bi 6p": 3, "the rest": 8}, "other_spins_edge_below_the_valence_band_top_eV": 1.39, "other_spins_edge_above_the_conduction_band_bottom_eV": 1.61, "top_and_bottom_have_opposite_spins": false}, "structure": {"cell": {"a": 9.583, "b": 5.634, "c": 9.891, "beta": 110.74}, "sites": [["Bi", "8f", 0.1366, 0.2161, 0.6261], ["Mn", "4c", 0.25, 0.25, 0], ["Mn", "4e", 0, 0.2133, 0.25], ["O", "8f", 0.0981, 0.1732, 0.0812], ["O", "8f", 0.147, 0.0453, 0.8358], ["O", "8f", 0.1465, 0.4325, 0.3684]], "relaxed_in": "r²SCAN+U (U = 1.7 eV on Mn)", "starting_structure": "a calculated one from the Materials Project"}, "ground_state": {"method": "r²SCAN+U", "program": "our DFT code", "energy_above_hull_meV_per_atom": 23, "magnetic_order": "ferromagnetic"}, "notes_on_the_results": {"notes": ["The remaining notes are on the crystal's structure and ground state.", "The crystal's relaxation began in space group Cc with 20 atoms in the primitive cell, and ended within 0.03 Å of the higher symmetry of space group C2/c.", "The electrons with a U may settle in several states, and this is the lowest that a search found in this cell."]}, "run_times": {"this_property": ["Our DFT code, r²SCAN+U single point with density of states (20 atoms, 7×7×7 k-mesh, 12×12×12 k-mesh for the density of states, spin-polarised): 7.1 min on 16 vCPUs (AMD EPYC)."]}}